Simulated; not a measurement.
{"formula": "(O2)Bi2F7", "space_group": "C2/m", "property": "orbital make-up of the electronic states", "method": {"name": "r²SCAN+rVV10, with Löwdin's projections of the states", "program": "our DFT code", "known_error": "In our tests on 61 crystals, our DFT code and VASP agreed within 0.05 eV on a centre and 1 point on a share nine times in ten, but another choice of orbitals often changes a share by 10 to 60% of itself, and typically moves a centre by 0.1 eV, or by 0.3 for an early metal's d and 0.7 for a metal's p."}, "notes": ["Our DFT code projects the states on free atoms' orbitals, made orthogonal by Löwdin's method, and our own script averages over energy, so counts and shares are approximate.", "A shell's centre is the mean energy of the middle 80% of its filled states, over all its element's atoms, and its marks are the means around their 10% and 90% points. Its count includes its share of the bonds, so a formally empty shell has one too.", "What a shell has below the lowest energy that is counted, as in the 2s bands of N, O and F, is left out, so its count can be short.", "Energies are from the Fermi level, and states are counted down to −12 eV, or −17 for Bi 6s. A shell may have gaps between its marks, so its centre is a mean and needn't be a level. Weight in a distant band can pull a mark far out, and the centre too.", "Densities of states are of both spins, and are converged to about 5%, except beside narrow peaks and in dips. Those at the Fermi level are averaged over about 0.1 eV, so beside a steep edge they take in its tail.", "The rest of the states lies in shells that aren't named, such as most elements' outer s, or in no orbital, as between the atoms.", "These states are calculated without spin–orbit coupling, which would split Bi 6p.", "The remaining notes are on the crystal's structure and ground state.", "r²SCAN+rVV10 can give a metal moments that are too large, or that the real one lacks, and can choose the wrong order."], "caution": "The crystal's structure or ground state is in some doubt; see the notes after the results.", "structure": {"cell": {"a": 8.288, "b": 7.405, "c": 9.539, "beta": 126.69}, "sites": [["Bi", "4i", 0.279, 0, 0.5059], ["O", "4g", 0, 0.08, 0], ["F", "2c", 0, 0, 0.5], ["F", "4i", 0.3835, 0, 0.3378], ["F", "8j", 0.1274, 0.2428, 0.3311]], "relaxed_in": "r²SCAN+rVV10", "starting_structure": "a calculated one from the Alexandria database"}, "values": {"filled_shells": {"Bi 6s": {"electrons_per_atom": 1.7, "centre_eV": -7.58, "lower_mark_eV": -10.0, "upper_mark_eV": -0.4}, "Bi 6p": {"electrons_per_atom": 0.9, "centre_eV": -4.59, "lower_mark_eV": -5.2, "upper_mark_eV": -3.5}, "O 2p": {"electrons_per_atom": 3.6, "centre_eV": -5.17, "lower_mark_eV": -7.5, "upper_mark_eV": -0.2}, "F 2p": {"electrons_per_atom": 5.6, "centre_eV": -3.07, "lower_mark_eV": -5.0, "upper_mark_eV": -1.9}}, "states_at_the_fermi_level_per_eV_per_atom": 0.47, "mean_states_per_eV_per_atom_in_ranges_from_the_fermi_level": {"−1.5 to 0 eV": 0.28, "−0.3 to 0 eV": 0.81, "0 to 0.3 eV": 0.24, "0 to 1.5 eV": 0.061}, "shares_at_the_fermi_level_percent": {"O 2p": 64, "F 2p": 25, "Bi 6s": 11, "the rest": 1}, "states_at_the_fermi_level_per_eV_per_atom_of_its_element": {"Bi 6s": 0.27, "Bi 6p": 0.012, "O 2p": 1.63, "F 2p": 0.18}}, "ground_state": {"method": "r²SCAN+rVV10", "program": "our DFT code", "energy_above_hull_meV_per_atom": 144, "magnetic_order": "antiferromagnetic", "kind_of_order_is_decided_in_this_method": false}, "notes_on_the_results": {"notes": ["Within 1.5 eV of the Fermi level the density of states, per eV and atom and averaged over about 0.1 eV, is highest (0.88) at −0.25 eV. It stays above half of that from −0.38 to +0.03 eV. Within 1.5 eV of the Fermi level it is lowest (0.000) at the upper end of that range.", "The remaining notes are on the crystal's structure and ground state.", "The crystal's relaxation moved far from the starting structure.", "The magnetic order is undecided, since the lowest states are too close to rank with confidence.", "The crystal's O₂ or O₃ groups have unpaired electrons, which r²SCAN+rVV10 spreads into a band. The superoxides of K, Rb and Cs are really insulators (Kováčik et al., 2012, arXiv:1206.1423), and this crystal may well be one too."]}, "run_times": {"this_property": ["Our DFT code, r²SCAN+rVV10 single point with density of states (22 atoms, 180 k-points, 800-point k-mesh for the density of states, spin-polarised): 1.7 min on 16 vCPUs (AMD EPYC)."]}}